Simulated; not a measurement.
{"formula": "Na2Pb3Cl8", "space_group": "C2/m", "property": "band gap", "method": {"name": "HSE06, without phonons or spin–orbit coupling, but for the values that name the coupling", "program": "dft", "known_error": "In our tests on ten halides of Tl or Pb, HSE06 without spin–orbit coupling missed the measured gap by 0.3 eV on average, either way."}, "notes": ["The change that spin–orbit coupling makes to the gap is from HSE06 made self-consistent with it.", "In our tests on five halides of Tl or Pb, HSE06's gap with the coupling was 0.4 to 1.0 eV narrower than the measured one.", "Coordinates of k are in the reciprocal axes of the conventional cell."], "caution": "The crystal's structure or ground state is in some doubt; see the notes after the results.", "structure": {"cell": {"a": 12.776, "b": 8.362, "c": 7.131, "beta": 91.79}, "sites": [["Na", "4i", 0.2843, 0, 0.9933], ["Pb", "2a", 0, 0, 0], ["Pb", "4h", 0, 0.2524, 0.5], ["Cl", "4i", 0.1357, 0, 0.3271], ["Cl", "4i", 0.3875, 0, 0.664], ["Cl", "8j", 0.136, 0.231, 0.8343]], "relaxed_in": "r²SCAN+rVV10", "starting_structure": "a calculated one from the Alexandria database"}, "values": {"band_gap_eV": 4.38, "gap_type": "direct", "valence_top_at": "zone-boundary point k = (1, 0, 0)", "conduction_bottom_at": "zone-boundary point k = (1, 0, 0)", "least_direct_gap_eV": 4.38, "band_gap_with_spin_orbit_eV": 3.87, "least_direct_gap_with_spin_orbit_eV": 3.87}, "ground_state": {"method": "r²SCAN+rVV10", "program": "dft", "energy_above_hull_meV_per_atom": 86, "band_gap_eV": 3.81, "band_gap_with_spin_orbit_eV": 3.29, "magnetic_order": "none"}, "notes_on_the_results": {"notes": ["The remaining notes are on the crystal's structure and ground state.", "The crystal's relaxation moved far from the starting structure."]}, "run_times": {"this_property": ["HSE06 single point with band energies (13 atoms, 18 k-points, bands at 5 k-points): 24 s on 16 vCPUs (Intel Xeon).", "HSE06 single point (13 atoms, 12 k-points): 14 s on 16 vCPUs (Intel Xeon).", "HSE06+SOC single point (13 atoms, 12 k-points): 78 s on 16 vCPUs (Intel Xeon).", "Together these used 31 vCPU-minutes."]}}